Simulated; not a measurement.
{"formula": "Na2Sr2Zn", "space_group": "I4/mmm", "property": "optical response and colour of a metal", "method": {"name": "r²SCAN", "program": "dft", "known_error": "In our tests on 21 metals, its reflectance near 633 nm missed the measured one by 4 percentage points in the median, but by 19 to 28 in copper, TiN and AuAl₂, and in an earlier test by 38 in VN."}, "notes": ["The spectrum is that of independent particles, without local fields or spin–orbit coupling. The free electrons' damping isn't calculated, but taken as 0.1 eV. The transitions between bands are smeared by 0.1 eV, and their lifetimes, which would smooth peaks and dips, are left out.", "A reflectance is a flat surface's at normal incidence, and the colour is that of its mirror reflection in daylight. They and ε are means over polarisations. The film is free-standing and has that mean ε, and the sunlight is AM1.5G. The sphere is far smaller than the wavelength, and a value for a range is a mean over photon energy.", "The lowest plasmon is taken as the first energy at which ε₁ rises through zero with an ε₂ under 2, or under 5 if that zero is sharp. The strongest peak of energy loss can lie far higher."], "values": {"unscreened_plasma_energy_of_free_electrons_eV": 3.3, "least_unscreened_plasma_energy_over_polarisations_eV": 3.08, "polarisation_of_plasmon_and_onset": "along c", "lowest_plasmon_eV": 6.92, "interband_onset_eV": null, "reflectance_percent": {"450 nm": 60, "550 nm": 74, "633 nm": 78, "650 nm": 78}, "permittivity_at_633_nm": {"ε1": -9.1, "ε2": 4.3}, "interband_ε2": {"0.5 eV": 120, "0.75 eV": 46, "1 eV": 17, "1.25 eV": 10, "1.5 eV": 9.1, "2 eV": 3.8, "3 eV": 1.9, "5 eV": 2.0}, "plasmonic_quality_−ε1/ε2_at_633_nm": 2.1, "colour_CIELAB": {"L*": 89, "a*": 1, "b*": 11, "C*": 11}, "sunlight_absorbed_by_an_opaque_piece_percent": 25, "daylight_through_a_10_nm_film_percent": 64, "width_of_hyperbolic_range_eV": 0.0, "absorption_of_a_small_sphere_in_water_um2_per_um3": {"400 to 700 nm": 75, "700 to 1350 nm": 5.7}, "mean_interband_ε2_from_800_to_2500_nm": 33}, "structure": {"cell": {"a": 3.954, "c": 23.953}, "sites": [["Na", "4e", 0, 0, 0.1998], ["Sr", "4e", 0, 0, 0.4226], ["Zn", "2a", 0, 0, 0]], "relaxed_in": "r²SCAN", "starting_structure": "a calculated one from the Alexandria database"}, "ground_state": {"method": "r²SCAN", "program": "dft", "energy_above_hull_meV_per_atom": 5, "magnetic_order": "none"}, "notes_on_the_results": {"notes": ["The free electrons' plasma energy is 3.30 eV (3.1 across c and 3.7 along c). The plasmon is given for light polarised along c, where the crystal conducts best. With the transitions between bands, the lowest plasmon lies at 6.92 eV, where that polarisation's ε₁ rises through zero and ε₂, with the free electrons' part, is 0.60. By axis, the lowest plasmons are: 6.70 eV (a zero at 0.30 eV is too damped) across c and 6.92 eV along c.", "Up to 8 eV, the mean ε₂ of the transitions between bands has local peaks of 122 at 0.4 eV, 2.5 at 4.0 eV and 0.91 at 7.3 eV. For light polarised along c, the ε₂ of the transitions between bands is already over 1 at 0.3 eV, the lowest energy that is looked at, so no onset is given. A clear window, in which it stays under 1 just above the plasmon, is looked for only where the plasmon lies under 5 eV.", "At 633 nm, depending on the polarisation, it reflects 79% across c and 76% along c, a contrast of 3 points.", "Between 0.5 and 5 eV, a small sphere of it in water absorbs with its most prominent peak at 3.03 eV, where its cross-section for each volume is 150 μm² per μm³ and ε is −3.1 + 1.6i for the polarisation that absorbs most. The sphere's plasmon needs ε₁ near −3.5 and a small ε₂.", "From 6.71 eV to 6.92 eV, ε₁ is negative for one polarisation and positive for another, and that is the widest of several such stretches. But to count as hyperbolic it has to be larger in size than ε₂ in both, and no such range is 0.05 eV wide. Within that stretch it comes nearest at 6.89 eV, where ε is 0.05 + 0.75i across c and −0.04 + 0.59i along c."]}, "run_times": {"this_property": ["r²SCAN single point with independent-particle optics (5 atoms, 324 k-points, 162-point k-mesh for the optics, 86 bands, k·p interpolation between the k-points): 48 s on 4 vCPUs (Intel Xeon)."]}}